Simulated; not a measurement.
{"formula": "Ta4W3Mo4", "space_group": "C2/m", "property": "Bader charges", "method": {"name": "r²SCAN, with Bader's analysis of the density", "program": "our DFT code", "known_error": "In our tests on over 100 crystals, our DFT code's and VASP's mean charges of an element differed by 0.01 e in the median, and by about 0.3 e at most, in perchlorates, where our DFT code's match a calculation with all the electrons."}, "notes": ["Sites are numbered by element in the order of the structure's list, and are given only where an element's atoms differ by 0.05 e or more.", "A Bader charge is not an oxidation state: in a salt it's usually smaller, and in an alloy it also counts how the atoms share the space.", "Our own script averages the atoms' charges, and gives any maximum of the density on a bond between two like atoms of a non-metal or metalloid to those atoms.", "Electrons between the atoms, as in an electride, count as an atom's unless the density has a maximum there.", "The values leave out spin–orbit coupling."], "values": {"mean_charges_e": {"Ta": 0.47, "W": -0.41, "Mo": -0.16}, "charges_of_unlike_sites_e": {"Ta1": 0.59, "Ta2": 0.35, "W1": -0.35, "W2": -0.44, "Mo1": -0.25, "Mo2": -0.07}, "mean_basin_volumes_Å3": {"Ta": 15.4, "W": 18.0, "Mo": 16.3}}, "structure": {"cell": {"a": 28.688, "b": 4.509, "c": 2.802, "beta": 93.48}, "sites": [["Ta", "4i", 0.0899, 0, 0.7177], ["Ta", "4i", 0.2733, 0, 0.1996], ["W", "2a", 0, 0, 0], ["W", "4i", 0.3647, 0, 0.898], ["Mo", "4i", 0.1806, 0, 0.4462], ["Mo", "4i", 0.455, 0, 0.6424]], "relaxed_in": "r²SCAN", "starting_structure": "a calculated one from the Alexandria database"}, "ground_state": {"method": "r²SCAN", "program": "our DFT code", "energy_above_hull_meV_per_atom": 76, "magnetic_order": "none"}, "run_times": {"this_property": ["Our DFT code, r²SCAN single point with Bader charges (11 atoms, 504 k-points): 25 s on 16 vCPUs (AMD EPYC)."]}}